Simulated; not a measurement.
{"film": "amorphous In–Ga–Sn–Zn oxide (In:Ga:Sn:Zn = 2:1:1:2)", "defect": "an oxygen vacancy", "series": "Oxygen vacancies in amorphous In–Ga–Sn–Zn oxide (In:Ga:Sn:Zn = 2:1:1:2), from site to site", "method": "Plane-wave PAW DFT in our DFT code, at the one k-point (¼, ¼, ¼) and at the film's own fixed lattice. r²SCAN found the structures, with the middle of a smooth cutoff at 330 eV in the searches and then at 540 eV. HSE06, DD-PBE0 and HISS are single points at those structures, at 510 eV. DD-PBE0 has 1/ε∞ = 0.259 of exact exchange, by the film's calculated ε∞, and HISS is a double range-separated hybrid. An even number of electrons was relaxed without spin, and then tested for a lower magnetic state in r²SCAN, but in the hybrids only at saddles with a narrow gap. \"HSE06, relaxed\" is no single point, but has each structure converged again in HSE06. At each charge DFT relaxed starting structures about the site, and for a full shell that stayed there a learned potential proposed more. The lowest form at the site was taken, which needn't be the lowest in the cell. Where hops were searched, it then settled, step by step, into any lower minimum that it reaches with its electrons kept, either over less than 0.2 eV or, if that minimum is no hop away, by a way no higher than its lowest hop. Values are for the settled form unless they say otherwise. A vacancy lies at that O site of the perfect film which is left over when all O are matched to those by the least movement, so it can move while trapped electrons stay on some of the same metals. An ionised one often settles at another site, and its main level then includes that move. Annealing, which wasn't done, would let an ionised one find lower sites and the glass close up further about it, and so raise its levels. Where no other start held two electrons, some moved metals or an O by 1 to 3 Å to make room for them, and how fast such a form arises is unknown. A formation energy has the Fermi level at the conduction edge, counts O from ½O₂ and H from ½H₂ at rest, and has Kumagai and Oba's correction for a charge's images. A level (q/q′) is the Fermi level at which those charges tie. Levels are counted from the same method's conduction edge in the perfect cell, with its atoms at rest, so a negative one is in the gap and a positive one in the band. That edge is at Γ, from a 2×2×2 mesh. Electrons that spread over more than a quarter of the atoms are the band's, and give no value. Atoms' shares and charges, lengths and harmonic wavenumbers are r²SCAN's. A free energy adds the ideal gas and three modes for each atom that comes or goes, and no other change in the film's vibrations or edges. To see whether the glass itself had relaxed, each full shell's form was undone, with any missing O put back in the best of up to 25 holes. A form one hop away wasn't, and may include such a gain. It's the end of one of the lowest few hops, and others may end lower. A metal counts as bonded to O and to H within 2.65 and 2.45 Å for In, 2.35 and 2.2 Å for Ga, 2.6 and 2.35 Å for Sn and 2.5 and 2.25 Å for Zn. A bond to O is broken or made if it passes that by 0.15 Å on both sides. Coordinates are in Å from the O, the vacant site, the H or the middle of two H.", "film's_making": "The film is modelled by 6 cubic and periodic cells of 145 atoms, with no surface and no hydrogen of their own. They're fully oxidised (In at +3, Ga at +3, Sn at +4, Zn at +2), so no cation dopes them, and they have no carriers. A learned potential cooled each from a melt, at 30 K/ps from 1,900 to 700 K, at no pressure. Its cations began mixed at random, and cells so small can't show whether they would separate. 1 more of this film's cells was dropped for beginning to crystallise. r²SCAN relaxed the cells to zero pressure, though a cube keeps a shear stress, mostly of 1 to 2 GPa, and aged them: it put a vacancy (neutral, and +2) or a proton at each O, or a hydride beside each metal atom, relaxed, undid that and relaxed again, and kept forms that were over 0.04 eV lower with no O–O or metal–metal bond. A wider search can still find lower ones. A sputtered or ALD film isn't made so, and its structure may differ.", "known_errors": "A random sample of defects was repeated, across some tens of amorphous oxides of In or Sn with various other cations. At the same structures, 34 r²SCAN levels differed in VASP by 0.03 eV, and 70 formation energies by 0.05 (root mean squares; 2 and 4% of the gap). From each method's conduction edge, 136 levels lay on average 0.53 eV higher in r²SCAN than in the RPA with G₀W₀'s edge, and 0.38 higher in HSE06 (20 and 14% of G₀W₀'s gap). DD-PBE0's and HISS's differed from the RPA's by 2 and 4% of it (root mean squares), though their gaps are 19 and 23% wider. None of those was a one-electron level, or that of a hydroxyl's own search. The following tests are of the same methods in amorphous In–Ga–Zn oxides, and not in this film. At 34 sites r²SCAN's search was repeated with twice the effort and another seed. Of their 60 forms, 49 kept their energy within 0.05 eV. Seven came out lower, by up to 0.4 eV (about 30% of r²SCAN's gap), and four higher, by up to 0.75. Forms in five compositions were relaxed again in cells eight times as large, in r²SCAN at the lower cutoff and with no new search. Some bare vacancies then gave their electrons to the band, and fell by 0.4 to 1.5 eV (30% of r²SCAN's gap or more), so the small cell can hold forms that a film wouldn't. They were all three neutral ones whose filled level lay within 0.3 eV of the conduction edge, three of 13 from there to 0.7, and seven of nine at +1 within 0.6, but none of 13 deeper forms. With electrons kept at the defect, 39 levels moved by 0.05 eV (root mean square; 4% of that gap), and 81 formation energies by 0.06, but 20 others, in which more than five atoms move over 0.5 Å, by 0.18 (15%). Where the ionised vacancy barely stays at its site, how far it settles depends on the search. ", "lab_check": "Nothing that this method gives for defects in this film has been checked against measurements. Against six measured amorphous oxides with Sn or Mg, HSE06's gaps were on average 31% too narrow, and HISS's and DD-PBE0's 12 and 15% off (root mean squares). What follows is of the same method in oxides of In, Ga and Zn alone. We found no measured thermodynamic level or formation energy of this defect in an amorphous film, so those and their trends with composition are unchecked. In crystalline ZnO, each method makes the vacancy deep, with no stable +1 charge, as is observed. Its filled level's depth there was 32% (1.0 eV) less than its absorption peak's energy in HSE06, which misses our bar of 0.8 eV, and 9 to 11% less in DD-PBE0 and HISS. With no bar set, 53 neutral vacancies' filled levels in amorphous InGaZnO₄ were compared with the mean optical depths of states in two sorts of transistor, which were put down to vacancies only by comparison with DFT. On average HSE06's were 17 and 31% too shallow, DD-PBE0's 36 and 13% too deep, and HISS's within 15%. HSE06's gap of amorphous InGaZnO₄ is 21% under measured ones, and DD-PBE0's and HISS's are 8 to 9% over.", "cell": {"atoms": "In20 Ga10 Sn10 Zn20 O85", "side_Å": 12.06, "film's_density_g/cm³": 6.36}, "site": "cell 2, site 72 (GaSnZn), an O that was chosen at random, apart from its cell's others", "that_O_in_the_perfect_film": {"its_metals_(and_how_many_O_each_has)": "Ga at 1.83 Å (4 O), Sn at 2.00 Å (6 O), Zn at 2.03 Å (6 O)", "Bader_charge_e": -1.31, "electron's_potential_energy_over_the_mean_at_O_eV": 0.04, "atoms_within_3.5_Å_xyz": "O 0.00 0.00 0.00; Ga 0.77 1.56 -0.58; Sn -1.91 -0.08 0.56; Zn 1.53 -1.16 -0.65; O 1.79 0.66 -1.89; O -1.56 -2.13 0.61; O -2.04 1.90 0.31; O 1.47 2.35 0.90; O 1.66 -2.23 0.99; O 2.96 0.17 0.36; Zn 2.10 0.80 2.18; Ga -0.02 -2.87 1.28; O -2.68 0.46 -1.64; O 0.48 -2.78 -1.52; O 0.11 2.65 -1.88; O -2.16 -0.25 2.58; Zn -1.87 2.37 -1.64"}, "cell's_gap_eV": {"r²SCAN": 0.99, "HSE06": 2.07, "DD-PBE0": 2.85, "HISS": 2.99, "HSE06, relaxed": 2.17}, "calculated_static_permittivity_in_the_correction": 14.9, "charges": [{"charge": "+2", "starting_structures": "28, of which 7 went to another place or bonding", "has_settled_at_another_O_site": {"its_metals_(and_how_many_O_each_has)": "Zn at 1.90 Å (4 O), Sn at 2.00 Å (6 O), Zn at 2.02 Å (5 O)", "Bader_charge_e": -1.27, "electron's_potential_energy_over_the_mean_at_O_eV": 0.62}, "from_the_chosen_site_Å": 2.8, "film's_change": {"furthest_move": "O by 2.49 Å", "move_over_0.5_Å": "6 O, 1 In and 3 Zn", "bonds_broken": "2 In–O, 1 Ga–O and 6 Zn–O", "bonds_made": "3 In–O, 2 Ga–O and 4 Zn–O"}, "atoms_within_3.5_Å_xyz": "Zn -0.76 0.84 1.65; O -0.55 -1.13 1.67; Sn -0.01 -2.12 0.08; O -0.66 -1.25 -1.79; Zn 0.13 0.45 -2.46; O 1.85 -1.66 -0.33; O 1.05 1.03 2.44; O -1.12 2.56 0.83; Ga 2.79 -0.22 -0.96; O -2.96 0.07 0.05; O 2.06 0.85 -2.21; O 0.20 2.49 -2.14; O 1.85 2.85 0.13; O -1.99 -2.78 -0.03; Sn -2.83 -1.38 -1.35", "formation_energy_eV": {"r²SCAN": 2.68, "HSE06": 2.9, "DD-PBE0": 3.6, "HISS": 4.07, "HSE06, relaxed": 2.96}, "of_which_the_images'_correction_in_r²SCAN_eV": 0.41, "a_lower_form_one_hop_away": {"hop": "the vacancy moves", "barrier_in_r²SCAN_eV": 0.81, "formation_energy_eV": {"r²SCAN": 1.96, "HSE06": 2.24, "DD-PBE0": 2.96, "HISS": 3.63, "HSE06, relaxed": 2.26}}, "formation_energy_at_the_chosen_site,_before_it_settles_eV": {"r²SCAN": 2.8, "HSE06": 2.95, "DD-PBE0": 3.66, "HISS": 4.08, "HSE06, relaxed": 3.01}}, {"charge": "+1", "starting_structures": "2, of which 2 gave electrons to the conduction band", "no_form": "r²SCAN found none here, and the hybrids weren't tried."}, {"charge": "0", "starting_structures": "34, of which 6 gave electrons to the conduction band", "trapped_electrons": {"of_the_highest_filled_level": "Ga with 3 O has 15% (and gains 0.55 e), Sn with 5 O has 13% (and gains 0.66 e)", "closest_of_those_metals": "Ga–Sn at 2.78 Å, against 3.34 in the perfect film"}, "film's_change": {"furthest_move": "O by 0.44 Å"}, "atoms_within_3.5_Å_xyz": "Ga 0.52 1.34 -0.45; Sn -1.74 0.06 0.54; Zn 1.69 -1.32 -0.68; O 1.62 0.44 -1.73; O -1.45 -2.05 0.53; O 1.51 -1.86 1.16; O 1.43 2.26 0.88; O 3.07 0.15 0.36; O -2.40 1.97 0.23; O 0.10 2.55 -1.81; Ga 0.00 -2.85 1.29; O -2.65 0.48 -1.72; Zn 2.27 0.81 2.17; O 0.60 -2.84 -1.49; O -2.12 -0.21 2.56", "trapped_electrons'_Kohn–Sham_level_eV": {"r²SCAN": -0.83, "HSE06": -1.51, "DD-PBE0": -2.25, "HISS": -2.17, "HSE06, relaxed": -1.55}, "formation_energy_eV": {"r²SCAN": 3.58, "HSE06": 3.45, "DD-PBE0": 3.48, "HISS": 3.91, "HSE06, relaxed": 3.45}}], "level_(+2/0)_from_the_conduction_edge_eV": {"r²SCAN": 0.45, "HSE06": 0.28, "DD-PBE0": -0.06, "HISS": -0.08, "HSE06, relaxed": 0.24}, "that_level_with_the_lower_forms_one_hop_away_eV": {"r²SCAN": 0.81, "HSE06": 0.61, "DD-PBE0": 0.26, "HISS": 0.14, "HSE06, relaxed": 0.6}, "stable_charge_at_the_conduction_edge,_before_any_hop": {"r²SCAN": "+2", "HSE06": "+2", "DD-PBE0": "0", "HISS": "0", "HSE06, relaxed": "+2"}, "those_methods_agree_on_it": false, "notes": ["In DD-PBE0 and HISS, the other charge is the stable one after that hop."], "note_on_the_runs": "A run of rough relaxations has up to four, with the time of all and the steps of the longest.", "run_times": ["rough r²SCAN relaxations of a search, in our DFT code, 29 runs (144 to 145 atoms): 63 to 1,413 s each on 4 vCPUs (AMD EPYC, Intel Xeon).", "relaxations with a learned potential, and not DFT, 2 runs (144 atoms): 5 to 7 s each on one shared H100.", "r²SCAN relaxation and single point, in our DFT code, 4 runs (144 to 145 atoms): 119 to 268 s each on 8 vCPUs (AMD EPYC, AMD EPYC 9755, Intel Xeon).", "single points in HSE06, DD-PBE0, HISS, with the search for lower states, in our DFT code, 4 runs (144 to 145 atoms): 37 to 53 s each on one H100.", "HSE06 relaxation and single point, in our DFT code, 4 runs (144 to 145 atoms): 20 to 27 s each on one H100.", "the molecule O₂ in each method, in our DFT code (2 atoms): 82 s on one H200.", "r²SCAN force constants by finite differences, in our DFT code (145 atoms): 216 s on 8 vCPUs (AMD EPYC 9755).", "single points in r²SCAN, HSE06, DD-PBE0, HISS, with the search for lower states, in our DFT code (145 atoms): 93 s on one H100.", "single points in HSE06, with the search for lower states, in our DFT code (145 atoms): 31 s on one H100."]}